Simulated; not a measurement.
{"material": "amorphous Ga₅₉Sn₃₃In₈ oxide", "family": "amorphous oxide semiconductors", "design": {"base": "Ga", "second": "In", "second_percent": 8, "third": "Sn", "third_percent": 33, "fourth": null, "fourth_percent": 0}, "nominal_atomic_percent": {"Ga": 22.14, "In": 3.0, "O": 62.48, "Sn": 12.38}, "method": "The learned potential PET-MAD-S 1.6 cooled 6 melts of about 101 atoms (starting temperature 3300 to 3800 K) at 72 to 83 K/ps, with its pressure corrected to DFT's, to 45% of their starting temperature, and then to 300 K in a few ps. r²SCAN+rVV10 then relaxed each glass's atoms and volume at 0 K. Springs kept the hot anions from pairing. So fast a quench leaves more disorder than a real glass has, and the composition may really crystallise or unmix. VASP then calculated the cells in r²SCAN+rVV10 at one k-point, without spin. A cell counts as relaxed if no force is over 0.15 eV/Å. A learned potential proposes how the ions follow a strain or a field, and directions in which it slides are pinned. That can leave one cell's modulus a fifth too high. The moduli are Voigt's averages, an upper bound. Neighbours are counted within 1.32 times the cation's usual distance to its three nearest anions, and their means are over the cations. The mean bond length averages each kind of bond's median. The formation energy is from the elements' crystals and molecules, whose runs had their own cutoff and k-meshes, with no correction. The electrons' responses are plain r²SCAN's. ε∞ is from our DFT code, by perturbation theory on a 3×3×3 mesh, with the cells as VASP had relaxed them. The ions' part of κ is VASP's, with Born charges from a finite field at one k-point. The spectrum is VASP's, of independent electrons on a 3×3×3 mesh, with the empty bands raised by HSE06's shift. Tauc's line is fitted where α is 30,000 to 200,000 per cm, and no gap is given where it ends well below the cells' lowest transitions. The index is at 633 nm, from our DFT code's ε∞, with that spectrum's dispersion.", "check_against_measurements": {"summary": "Against measurements on dense films and bulk glasses of oxides and oxynitrides, this method's mean error, and its root-mean-square error in a change, were: density 1% low and 5% (45 cases); Young's modulus 18% low and 21% (29 cases); index 1% high and 3% (34 cases); dielectric constant κ 3% low and 37% (76 cases); Tauc gap 13% low and 23% (31 cases, and 1 with no value). Over amorphous materials of all sorts, they were 1% high and 2% for 50 bond lengths, and 1% high and 13% for 53 coordination numbers. No formation energy or thermal conductivity was compared. Those cases had ε∞ from VASP's finite field at one k-point, so the index and κ with our DFT code's ε∞ haven't been compared with measurements.", "properties": {"density": {"bar": "met", "least_change_taken_as_resolved": "12%"}, "Young's modulus": {"bar": "missed, with an error in a change of 21% (23% among films), against a bar of 11% and 64% for predicting no change", "least_change_taken_as_resolved": "26%"}, "refractive index": {"bar": "missed, with an error in a change of 4.1% among films, against a bar of 3.5% and 19% for predicting no change", "least_change_taken_as_resolved": "7%"}, "dielectric constant κ": {"bar": "missed, with an error in a change of 37% (45% among films), against a bar of 15% and 90% for predicting no change", "least_change_taken_as_resolved": "57%"}, "mean bond length": {"bar": "missed, with an error in a change of 2.7% among films, against a bar of 2% and 22% for predicting no change", "least_change_taken_as_resolved": "4%"}, "mean coordination number": {"bar": "missed, with an error in a change of 13% (15% among films), against a bar of 10% and 69% for predicting no change", "least_change_taken_as_resolved": "17%"}}}, "density_g_per_cm3": {"mean": 5.961, "standard_error": 0.057, "cells": 6}, "youngs_modulus_gpa": {"mean": 128.981, "standard_error": 4.946, "cells": 6}, "refractive_index": {"mean": 2.046, "standard_error": 0.009, "cells": 4}, "static_dielectric_constant": {"mean": 13.726, "standard_error": 0.572, "cells": 4}, "mean_coordination": {"mean": 5.163, "standard_error": 0.061, "cells": 6}, "mean_bond_length_angstrom": {"mean": 1.987, "standard_error": 0.004, "cells": 6}, "formation_energy_ev_per_atom": {"mean": -1.889, "standard_error": 0.004, "cells": 6}, "reuss_lower_bound_on_youngs_modulus_gpa": 118.658, "neighbours": {"Ga": {"O": {"number": 4.724, "median_distance_angstrom": 1.904}}, "In": {"O": {"number": 5.778, "median_distance_angstrom": 2.17}}, "O": {"Ga": {"number": 1.675, "median_distance_angstrom": 1.904}, "In": {"number": 0.275, "median_distance_angstrom": 2.17}, "Sn": {"number": 1.151, "median_distance_angstrom": 2.065}}, "Sn": {"O": {"number": 5.8, "median_distance_angstrom": 2.065}}}, "notes_on_the_results": {"remarks": ["HSE06's highest filled and lowest empty levels at Γ, which may be a defect's, lie 2.81, 2.58, 2.79, 2.66 eV apart in the cells. It puts the six levels on each side of the gap 1.17 eV further apart, on average, than r²SCAN does.", "No Tauc gap is given, since the fitted line ends below the cells' lowest transitions.", "The cells' own indices are 2.057, 2.038, 2.024, 2.065, and those cells' mean density is 6.033 g/cm³."]}, "run_times": ["r²SCAN response to a field in our DFT code, 4 runs (96 to 104 atoms): 27 to 31 s each on one H100."]}